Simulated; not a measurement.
{"formula": "Tb6FeSb2", "space_group": "P-62m", "property": "magnetic moments under pressure", "method": {"name": "r²SCAN+rVV10, from cells of slightly less and more volume with the shape and atoms relaxed, at 0 K", "program": "our DFT code", "known_error": "In our tests of r²SCAN on three strongly magnetic metals, the net moment's fall with pressure was within 12% of the measured one in two of them, but three times too small in YFe₂, and in 29 crystals whose d ln m/d ln V was 1 or more, another meta-GGA found no magnetic order in half, and typically differed by a factor of two in the rest; none of those tests used our PAW files with 4f in the core."}, "notes": ["The values leave out spin–orbit coupling.", "The remaining notes are on the crystal's structure and ground state.", "Tb is calculated as trivalent, with its 4f electrons held in the core, so their moment and levels are left out. Its PAW file is pslibrary's, regenerated with an added f projector that was set by agreement with VASP.", "r²SCAN puts the magnetic metals Cr, Fe and Co too low in energy beside many of their compounds, so one that has been made can seem unstable, most of all where that element is among its competing phases.", "The ground state's values with spin–orbit coupling are our DFT code's without it, plus the changes that VASP finds in r²SCAN, since our DFT code can't add it with our PAW files that hold 4f electrons in the core.", "r²SCAN+rVV10 can give a metal moments that are too large, or that the real one lacks, and can choose the wrong order."], "caution": "Some of these results are doubtful; see the notes after them.", "structure": {"cell": {"a": 8.222, "c": 4.146}, "sites": [["Tb", "3f", 0.405, 0, 0], ["Tb", "3g", 0.7622, 0, 0.5], ["Fe", "1a", 0, 0, 0], ["Sb", "2d", "1/3", "2/3", 0.5]], "relaxed_in": "r²SCAN+rVV10", "starting_structure": "a calculated one from the Materials Project"}, "values": {"log_moment_slope_with_log_volume": 0.87, "hydrostatic_bulk_modulus_GPa": 63.4}, "ground_state": {"method": "r²SCAN+rVV10", "program": "our DFT code", "energy_above_hull_meV_per_atom": 28, "magnetic_order_without_4f_moments": "ferrimagnetic", "kind_of_order_is_decided_in_this_method": false}, "notes_on_the_results": {"notes": ["With 2% less and more volume (steps of 0.02 in ln V), and the shape and atoms relaxed, in the same magnetic order, the pressure changes by +1.31 and −1.22 GPa, which is a bulk modulus of 63.4 GPa. Each 1% of volume changes a by 0.29% and c by 0.43%.", "The integral of the spin density's size, which is 0.68 μB per atom, changes by −1.84% when squeezed and by +1.65% when stretched, so d ln m/d ln V is 0.87. The net moment changes by 0.000 and −0.003 μB per formula unit.", "Its elastic constants didn't settle whether the structure is mechanically stable, and these results are for it with its symmetry kept.", "The remaining notes are on the crystal's structure and ground state.", "The magnetic order is undecided, since the lowest states are too close to rank with confidence.", "Its lanthanide's own metal may have a lower magnetic order or stacking than we have counted, which could raise the energy above the hull slightly."]}, "run_times": {"this_property": ["Our DFT code, r²SCAN+rVV10 relaxation in a fixed cell, 5 runs (9 atoms, 432 k-points, spin-polarised): from 53 s (2 steps) to 73 s (3 steps) on 16 vCPUs (AMD EPYC), summing to 5.2 min."]}}